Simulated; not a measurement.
{"formula": "Ra2LaPaO6", "space_group": "C2/m", "property": "refractive index and optical absorption", "method": {"name": "r²SCAN by independent particles, moved to HSE06's gap, without excitons, local fields, phonons or spin–orbit coupling", "program": "dft", "known_error": "In our tests on 54 crystals with direct gaps over 1.2 eV, it missed the refractive index measured below the gap by 3% on average, while Abbe numbers were about a quarter too high, and absorption near the edge was often only half the measured."}, "notes": ["The onsets share the error of HSE06's gap. In our three tests on gaps that end in an empty f level, HSE06 without spin–orbit coupling lay 0 to 1.1 eV above the measured optical gap.", "The remaining notes are on the crystal's structure and ground state.", "Nearly all the compounds of Ra from which the hull is built are copies of like elements' compounds, so a missing competing phase is likelier than usual.", "Few compounds of Pa have been made, so a missing competing phase is likelier than usual.", "Where empty 5f levels set the gap, that in r²SCAN can be far narrower than a hybrid functional's, and we haven't tested it against measurement.", "With spin–orbit coupling a gap in r²SCAN is usually too narrow, so it needn't be nearer the real one than the gap without."], "caution": "Some of these results are doubtful; see the notes after them.", "structure": {"cell": {"a": 11.041, "b": 6.377, "c": 6.445, "beta": 125.39}, "sites": [["Ra", "4i", 0.2491, 0, 0.7407], ["La", "2a", 0, 0, 0], ["Pa", "2d", 0, 0.5, 0.5], ["O", "4i", 0.2636, 0, 0.186], ["O", "8j", 0.0437, 0.2604, 0.3074]], "relaxed_in": "r²SCAN", "starting_structure": "a guess, made by putting other elements into a known structure and scaling its cell"}, "values": {"refractive_index_at_long_wavelengths": 1.95, "electronic_permittivity": 3.82, "refractive_index_at_589_nm": 1.99, "refractive_index_at_589_nm_by_polarisation": {"along b": 1.98, "nearly perpendicular to the bc plane": 1.98, "at 5° from c": 2.0}, "birefringence_at_long_wavelengths": 0.016, "birefringence_at_589_nm": 0.017, "abbe_number": 44, "onset_of_direct_absorption_at_1_per_μm_eV": 5.9, "onset_above_band_gap_eV": 0.7, "onset_of_direct_absorption_at_10_per_μm_eV": 6.32, "direct_absorption_at_589_nm_per_μm": 0, "efficiency_of_an_ideal_solar_cell_0.5_μm_thick_by_direct_absorption_percent": 0.0}, "ground_state": {"method": "r²SCAN", "program": "dft", "energy_above_hull_meV_per_atom": 0, "magnetic_order": "none"}, "notes_on_the_results": {"notes": ["Every transition is moved up by 1.45 eV, which makes the least direct gap 5.20 eV, as in HSE06. That is also its band gap.", "The transition across r²SCAN's least direct gap, at Γ, is forbidden or nearly so: its Kane energy 2|p|²/m is under 0.01 eV. The first transition at that point whose mean Kane energy is 1 eV or more lies 1.52 eV higher.", "Direct absorption that is under 1 per μm, but can still matter in a thick piece, begins at the least direct gap of 5.20 eV.", "Some polarisation reaches 1 per μm at 5.80 eV, and at 5.92 eV all of them do, a spread of 0.12 eV. The first polarisation lies at 13° from c and the last along b, 90° apart.", "Up to 12 eV, the mean ε₂, smoothed by 0.1 eV, has peaks of 3.6 at 7.3 eV and 8.0 at 8.6 eV.", "If p, d or f levels of Pa form a band edge, spin–orbit coupling mixes them, which can brighten a weak or forbidden transition, though not one that parity forbids, and can shrink the spread between polarisations. r²SCAN misplaces the f levels of La and Pa, so the transitions from or to them are unreliable.", "Spin–orbit coupling, which is left out, narrows the least direct gap by 0.37 eV, and may move the onsets by as much."]}, "run_times": {"this_property": ["HSE06 single point with band energies (10 atoms, 3×3×3 k-mesh, bands at 6 k-points): 2.7 min on 16 vCPUs (Intel Xeon).", "r²SCAN single point with independent-particle optics, 2 runs (10 atoms, 96 k-points): 37 s (1 k-point for the optics, 55 empty bands) and 9.2 min (71 empty bands, k·p interpolation between the k-points) on 4 vCPUs (Intel Xeon).", "Together these used 83 vCPU-minutes."]}}